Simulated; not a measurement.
{"formula": "SrCCl", "space_group": "C2/m", "property": "relaxed structure and formation energy", "method": {"name": "r²SCAN", "program": "dft", "known_error": "On oxides and halides in our tests, it missed measured formation enthalpies by 0.07 eV per atom and volumes by 1% on average. Its competing phases and elements may have used any of our builds. Put on one zero, their energies agreed within 0.13 meV per atom in nine of ten, but about one magnetic run in fifty ended in another state."}, "notes": ["A learned potential took the relaxation's first steps, and DFT finished it. No distortion of lower symmetry was looked for, except any that an order of spins or orbitals brings, so the crystal may be unstable against one.", "The hull is built from a list of measured and predicted phases of these elements, in the same method. Most of those were relaxed by a learned potential and then loosely by DFT, which in a few left the potential's cell as it was.", "Our list of phases has no other structure of this formula, so none was compared.", "The gap in r²SCAN is typically 20 to 30% too narrow, by our tests."], "values": {"formation_energy_eV_per_atom": -1.474, "energy_above_hull_meV_per_atom": 64, "cohesive_energy_eV_per_atom": 5.04, "band_gap_eV": 4.14, "gap_is_direct": false, "least_direct_gap_eV": 4.45, "density_g_per_cm3": 3.15, "volume_Å3_per_atom": 23.72, "magnetic_order": "none", "dimensions_of_bonding": 3, "is_polar": false, "nearest_neighbours_Å": {"C–C": 1.25, "Sr–C": 2.78, "Sr–Cl": 2.93}, "neighbours": {"Sr": "3 C (1 at 2.78 and 2 at 2.86 Å) and 4 Cl (2 at 2.93, 1 at 2.97 and 1 at 3.20 Å) [2 more C at 3.32 Å]", "C": "1 C at 1.25 Å and 3 Sr (1 at 2.78 and 2 at 2.86 Å)", "Cl": "4 Sr (2 at 2.93, 1 at 2.97 and 1 at 3.20 Å)"}, "lowest_mixture_of_other_formulas": [{"formula": "Sr3C3Cl2", "space_group": "Cmcm", "share_of_atoms": 0.667, "formation_energy_eV_per_atom": -1.238, "structure_is_by_analogy": true}, {"formula": "SrCl2", "space_group": "Fm-3m", "share_of_atoms": 0.25, "formation_energy_eV_per_atom": -2.853, "structure_is_from": "the Materials Project"}, {"formula": "C", "share_of_atoms": 0.083}], "energy_above_that_mixture_meV_per_atom": 64}, "structure": {"cell": {"a": 8.649, "b": 4.375, "c": 7.522, "beta": 90.75}, "sites": [["Sr", "4i", 0.1607, 0, 0.2125], ["C", "4i", 0.4283, 0, 0.011], ["Cl", "4i", 0.1548, 0, 0.6374]], "relaxed_in": "r²SCAN", "before_relaxation": {"source": "a calculated one from the Alexandria database", "space_group": "C2/m", "cell": {"a": 8.667, "b": 4.399, "c": 7.637, "beta": 90.42}, "sites": [["Sr", "4i", 0.1628, 0, 0.2107], ["C", "4i", 0.4276, 0, 0.0082], ["Cl", "4i", 0.1544, 0, 0.6389]]}}, "notes_on_the_results": {"notes": ["Through its 3 C and 4 Cl, Sr shares edges with 7 Sr, and corners with 4 Sr.", "The formation energy is relative to fcc Sr (ferromagnetic in r²SCAN, unlike the real metal; the moments lower that metal by about 8 meV per Sr atom), graphite and Cl₂ molecules.", "No moments survive from a start with parallel spins.", "The band gap is indirect, from the zone-boundary point k = (1, 0, −0.5) to the zone-boundary point k = (0.5, 0.5, 0). The least direct gap lies at the zone-boundary point k = (1, 0, 0). Here k is in the reciprocal axes of the conventional cell."]}, "run_times": {"relaxation_and_ground_state": ["The learned potential PET-MAD, first guess at the structure, which DFT may not use (6 atoms): 10 s on 4 vCPUs (Intel Xeon).", "r²SCAN single point, 2 runs (6 atoms): 9 s (72 k-points, spin-polarised) and 14 s (300 k-points) on 4 vCPUs (Intel Xeon).", "r²SCAN relaxation (6 atoms, 72 k-points, 5 steps): 10 s on 4 vCPUs (Intel Xeon).", "r²SCAN single point with band energies, 2 runs (6 atoms, 72 k-points): 7 s (bands at 30 k-points) and 12 s (bands at 126 k-points) on 4 vCPUs (Intel Xeon).", "Together these used 4.1 vCPU-minutes."]}}